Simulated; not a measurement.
{"formula": "LaMg2Cu2", "space_group": "C2/m", "property": "plasma frequency and Fermi velocity", "method": {"name": "r²SCAN", "program": "The DFT code and BoltzTraP2 26.3.1", "known_error": "In our tests on 28 metals, its plasma frequencies missed the measured ones by 13% in the median and were mostly too high, most of all in the magnets Fe and FeSn, at 1.7 and 2.6 times the measured."}, "notes": ["BoltzTraP2 interpolated the bands from 4853 irreducible k-points. The sums over the Fermi surface are at 300 K, without spin–orbit coupling. The plasma frequency is Drude's, unscreened. All electrons are taken to have one mean free path λ, which isn't calculated. Correlations that make electrons heavier are left out."], "structure": {"cell": {"a": 10.212, "b": 4.167, "c": 5.239, "beta": 102.59}, "sites": [["La", "2a", 0, 0, 0], ["Mg", "4i", 0.3453, 0, 0.4211], ["Cu", "4i", 0.2746, 0, 0.8865]], "relaxed_in": "r²SCAN", "starting_structure": "a calculated one from the Alexandria database"}, "values": {"plasma_frequency_eV": 4.17, "rms_fermi_velocity_1e5_m_per_s": 5.46, "resistivity_times_mean_free_path_1e-16_ohm_m2": 16.6, "lowest_plasma_frequency_eV": 3.44, "highest_plasma_frequency_eV": 4.92, "resistivity_times_mean_free_path_along_best_axis_1e-16_ohm_m2": 12.3, "resistivity_times_mean_free_path_along_worst_axis_1e-16_ohm_m2": 22.9}, "ground_state": {"method": "r²SCAN", "program": "dft", "energy_above_hull_meV_per_atom": 13, "magnetic_order": "none"}, "notes_on_the_results": {"notes": ["The plasma frequency is 4.92 eV along b, 4.02 at 3° from the normal to the ab plane and 3.44 at 3° from a, with a root mean square of 4.17. On their own k-mesh, these sums have 0.49 states per eV and atom at the Fermi level.", "The resistivity times λ is 12.3 × 10⁻¹⁶ Ω m² along b, 17.9 at 5° from the normal to the ab plane and 22.9 at 5° from a, with a harmonic mean of 16.6."]}, "run_times": {"this_property": ["r²SCAN single point with band energies (5 atoms, 480 k-points, bands at 216 k-points): 21 s on 4 vCPUs (AMD EPYC).", "r²SCAN single point with band energies, 8 runs (5 atoms, 480 k-points): from 8 s (bands at 580 k-points) to 18 s (bands at 1,617 k-points) on 16 vCPUs (AMD EPYC), summing to 1.8 min.", "BoltzTraP2, band interpolation and Boltzmann transport, 3 runs (5 atoms, 4 bands): from 6 s (216 irreducible k-points) to 17 s (1,507 irreducible k-points) on 4 vCPUs (AMD EPYC), summing to 30 s.", "BoltzTraP2, band interpolation and Boltzmann transport (5 atoms, 4 bands, 4,853 irreducible k-points): 55 s on 32 vCPUs (Intel Xeon).", "Together these used 61 vCPU-minutes."]}}